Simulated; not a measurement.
{"material": "monolayer MoSSe (S side down) on Pt(111)", "family": "contacts to monolayer semiconductors", "design": {"channel": "S-down-MoSSe", "contact": "Pt", "face": null}, "system": "monolayer MoSSe (S side down) on Pt(111)", "channel": "MoSSe (S side down)", "contact": "Pt", "contact_structure": "fcc", "contact_face": "(111)", "method": "One unstrained sheet on a slab of the contact, relaxed in r²SCAN+rVV10 by our DFT code, with 0.1 eV of Gaussian smearing, from a structure that the learned potential PET-MAD had chosen and relaxed. The free sheet's HSE06 band edges, with spin–orbit shifts from r²SCAN in VASP, are placed by the electrostatic potential at the sheet's innermost atoms. The values are the cells' weighted mean.", "check_against_measurements": {"summary": "Against published spectra of 18 monolayers on clean conductors (such as those of Bruix et al.), hole barriers were 0.20 eV off (root mean square, and 0.64 at worst), and the change from one channel to another 0.13 eV off, while three monolayer transistors' electron barriers (Xing et al. and Liu et al.) were 0.16 to 0.63 eV under the calculated ones. The change from one contact to another is much less sure: in those spectra it was 0.23 eV off, no better than predicting no change (0.20), and in devices, mostly of thicker flakes that were calculated as one sheet, it was 0.34 eV off against 0.42, a gain that rests on one laboratory's series, with only 5 of 14 large calculated changes measured at half their size or more. One more measured contact gave no result, as its relaxation didn't settle. A later comparison, with one spectrum each of MoSSe, WSSe, PtTe₂, phosphorene, arsenene and PbI₂ (such as that of Sakano et al.), was worse: their hole barriers were 0.38 eV off (0.73 for phosphorene), and a change of channel 0.41 eV, against 0.73 for predicting none. Beyond those, only the dichalcogenides of Mo and W, PtSe₂, InSe and GaSe were compared. The other properties, the metallic compounds and most of the other contacts weren't.", "properties": {"electron barrier": {"bar": "missed, with an error of 0.23 eV in a change of contact in spectra, against 0.20 for predicting no change, though it met the bar in devices and, over all the spectra, for a change of channel", "least_change_taken_as_resolved": "0.45 eV"}, "hole barrier": {"bar": "missed, with an error of 0.23 eV in a change of contact in spectra, against 0.20 for predicting no change, though it met the bar in devices and, over all the spectra, for a change of channel", "least_change_taken_as_resolved": "0.45 eV"}}, "failed": {"a barrier's change between two contacts, against spectra": "an error in a change of 0.23 eV, against a bar of 0.40 and 0.20 for predicting no change, though it beat that against devices"}}, "limits": "This is an ideal, clean and static contact to an undoped sheet, unlike a metal that is evaporated straight onto one. The free sheet's edges are moved rigidly, which leaves out the contact's screening of the gap and the mixing of their states. Barriers read from transistors can be far lower. Only pure Fe, Co and Ni have spin, and no charge density wave is looked for, though a contact's free top layer can relax into one. The sheet can shift one thin slab's work function by up to about 0.3 eV.", "notes": ["its edges are moved with the potential at its middle, so once carriers enter a band that lies on one side, the barriers can be off by about 0.3 eV"], "caution": "Some of these results are doubtful; see the notes after them.", "definitions": "The electron barrier is the sheet's conduction edge less the Fermi level, and the hole barrier the Fermi level less its valence edge. The spacing is between the two facing planes of atoms. The work of separation parts the two without letting either relax.", "free_sheet": {"structure": "Janus 2H", "lattice_A": [3.237, 3.237], "ionisation_energy_eV": 6.376, "electron_affinity_eV": 4.429}, "values": {"electron_barrier_eV": 0.726, "hole_barrier_eV": 1.222, "work_function_of_slab_underside_eV": 5.805, "vacuum_level_change_on_adding_sheet_eV": -1.411, "rigid_work_of_separation_J_per_m2": 1.229, "spacing_between_outer_planes_A": 2.338}, "cells": [{"contact_thickness": "4 planes", "contact_strains": [0.01, 0.01], "area_A2": 27.22, "weight": 0.5, "values": {"electron_barrier_eV": 0.717, "hole_barrier_eV": 1.23, "work_function_of_slab_underside_eV": 5.811, "vacuum_level_change_on_adding_sheet_eV": -1.432, "rigid_work_of_separation_J_per_m2": 1.22, "spacing_between_outer_planes_A": 2.346}, "largest_force_eV_per_A": 0.035, "structure_from_learned_potential": {"cell_A": [[0.0, 5.606, 0.0], [-4.855, -2.803, 0.0], [0.0, 0.0, 26.356]], "symbols": ["Mo", "S", "Se", "Mo", "S", "Se", "Mo", "S", "Se", "Pt", "Pt", "Pt", "Pt", "Pt", "Pt", "Pt", "Pt", "Pt", "Pt", "Pt", "Pt", "Pt", "Pt", "Pt", "Pt"], "positions_A": [[-4.858, 2.804, 17.638], [-4.856, 4.747, 16.139], [-4.856, 4.653, 19.355], [-1.621, 2.805, 17.68], [-1.682, 4.636, 16.137], [-1.602, 4.682, 19.356], [-3.237, 5.607, 17.681], [-3.174, 7.439, 16.137], [-3.255, 7.485, 19.355], [0.0, 2.739, 13.834], [-2.484, 1.434, 13.836], [0.0, 0.0, 13.69], [-2.372, -1.369, 13.834], [-4.046, 1.402, 11.52], [-1.618, 2.803, 11.52], [-4.046, -1.402, 11.52], [-1.618, 0.0, 11.52], [-3.237, 2.803, 9.277], [-0.809, 4.204, 9.277], [-3.237, 0.0, 9.277], [-0.809, 1.402, 9.277], [-2.428, -1.402, 7.0], [0.0, 0.0, 7.0], [-2.428, 1.402, 7.0], [0.0, 2.803, 7.0]]}, "structure_after_dft": {"cell_A": [[0.0, 5.606, 0.0], [-4.855, -2.803, 0.0], [0.0, 0.0, 26.356]], "symbols": ["Mo", "S", "Se", "Mo", "S", "Se", "Mo", "S", "Se", "Pt", "Pt", "Pt", "Pt", "Pt", "Pt", "Pt", "Pt", "Pt", "Pt", "Pt", "Pt", "Pt", "Pt", "Pt", "Pt"], "positions_A": [[-4.852, 2.806, 17.642], [-4.851, 4.755, 16.134], [-4.853, 4.656, 19.368], [-1.616, 2.806, 17.689], [-1.686, 4.636, 16.134], [-1.599, 4.684, 19.368], [-3.234, 5.609, 17.692], [-3.166, 7.436, 16.134], [-3.25, 7.488, 19.368], [-0.002, 2.728, 13.834], [-2.493, 1.445, 13.834], [-0.0, 0.002, 13.651], [-2.36, -1.363, 13.834], [-4.046, 1.402, 11.502], [-1.618, 2.803, 11.502], [-4.046, -1.402, 11.502], [-1.618, 0.0, 11.502], [-3.237, 2.803, 9.279], [-0.809, 4.204, 9.279], [-3.237, 0.0, 9.279], [-0.809, 1.402, 9.279], [-2.428, -1.402, 7.01], [0.0, 0.0, 7.01], [-2.428, 1.402, 7.01], [0.0, 2.803, 7.01]]}}, {"contact_thickness": "5 planes", "contact_strains": [0.01, 0.01], "area_A2": 27.22, "weight": 0.5, "values": {"electron_barrier_eV": 0.734, "hole_barrier_eV": 1.214, "work_function_of_slab_underside_eV": 5.799, "vacuum_level_change_on_adding_sheet_eV": -1.39, "rigid_work_of_separation_J_per_m2": 1.239, "spacing_between_outer_planes_A": 2.329}, "largest_force_eV_per_A": 0.032, "structure_from_learned_potential": {"cell_A": [[0.0, 5.606, 0.0], [-4.855, -2.803, 0.0], [0.0, 0.0, 28.618]], "symbols": ["Mo", "S", "Se", "Mo", "S", "Se", "Mo", "S", "Se", "Pt", "Pt", "Pt", "Pt", "Pt", "Pt", "Pt", "Pt", "Pt", "Pt", "Pt", "Pt", "Pt", "Pt", "Pt", "Pt", "Pt", "Pt", "Pt", "Pt"], "positions_A": [[-7.289, 1.402, 19.9], [-7.288, 3.344, 18.402], [-7.289, 3.25, 21.617], [-4.054, 1.402, 19.943], [-4.115, 3.233, 18.4], [-4.035, 3.28, 21.618], [-5.67, 4.205, 19.943], [-5.606, 6.037, 18.4], [-5.688, 6.083, 21.618], [-0.06, 2.834, 16.102], [-2.432, 1.334, 16.101], [0.054, 0.033, 16.1], [-2.429, -1.403, 15.955], [-4.046, 1.402, 13.778], [-1.618, 2.803, 13.778], [-4.046, -1.402, 13.778], [-1.618, 0.0, 13.778], [-3.237, 2.803, 11.525], [-0.809, 4.204, 11.525], [-3.237, 0.0, 11.525], [-0.809, 1.402, 11.525], [-2.428, -1.402, 9.281], [0.0, 0.0, 9.281], [-2.428, 1.402, 9.281], [0.0, 2.803, 9.281], [-1.618, 0.0, 7.0], [-4.046, -1.402, 7.0], [-1.618, 2.803, 7.0], [-4.046, 1.402, 7.0]]}, "structure_after_dft": {"cell_A": [[0.0, 5.606, 0.0], [-4.855, -2.803, 0.0], [0.0, 0.0, 28.618]], "symbols": ["Mo", "S", "Se", "Mo", "S", "Se", "Mo", "S", "Se", "Pt", "Pt", "Pt", "Pt", "Pt", "Pt", "Pt", "Pt", "Pt", "Pt", "Pt", "Pt", "Pt", "Pt", "Pt", "Pt", "Pt", "Pt", "Pt", "Pt"], "positions_A": [[-7.283, 1.405, 19.877], [-7.281, 3.352, 18.365], [-7.284, 3.257, 21.601], [-4.046, 1.406, 19.92], [-4.115, 3.236, 18.365], [-4.031, 3.282, 21.601], [-5.664, 4.209, 19.924], [-5.597, 6.037, 18.365], [-5.679, 6.087, 21.601], [-0.06, 2.843, 16.072], [-2.432, 1.332, 16.072], [0.061, 0.033, 16.073], [-2.428, -1.401, 15.926], [-4.046, 1.402, 13.75], [-1.618, 2.803, 13.75], [-4.046, -1.402, 13.75], [-1.618, 0.0, 13.75], [-3.237, 2.803, 11.537], [-0.809, 4.204, 11.537], [-3.237, 0.0, 11.537], [-0.809, 1.402, 11.537], [-2.428, -1.402, 9.318], [0.0, 0.0, 9.318], [-2.428, 1.402, 9.318], [0.0, 2.803, 9.318], [-1.618, 0.0, 7.045], [-4.046, -1.402, 7.045], [-1.618, 2.803, 7.045], [-4.046, 1.402, 7.045]]}}], "notes_on_the_results": {"notes": ["the sheet is polar, so its ionisation energy and affinity are those of the side that faces the contact; on the free sheet's far side the vacuum level differs from that side's by −0.74 eV, in r²SCAN", "the sheet is chemically bound, by over 1 J/m², so mixed states may lie in its gap, and the barriers only say where the free sheet's edges would lie"]}, "run_times": ["starting structure from the learned potential PET-MAD, 2 runs (25 to 29 atoms): 32 to 33 s each on 16 vCPUs (AMD EPYC).", "r²SCAN+rVV10 relaxation in our DFT code, 2 runs (25 to 29 atoms): 48 to 130 s each on 16 vCPUs (AMD EPYC, Intel Xeon).", "r²SCAN+rVV10 single point in our DFT code, 2 runs (25 to 29 atoms): 57 to 98 s each on 16 vCPUs (AMD EPYC).", "r²SCAN+rVV10 single points on the whole and its two parts in our DFT code, 2 runs (25 to 29 atoms): 39 to 86 s each on 16 vCPUs (AMD EPYC, Intel Xeon)."]}